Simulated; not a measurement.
{"formula": "NiGaGe", "space_group": "R-3m", "property": "orbital make-up of the electronic states", "method": {"name": "r²SCAN, with Löwdin's projections of the states", "program": "our DFT code", "known_error": "In our tests on 61 crystals, our DFT code and VASP agreed within 0.05 eV on a centre and 1 point on a share nine times in ten, but another choice of orbitals often changes a share by 10 to 60% of itself, and typically moves a centre by 0.1 eV, or by 0.3 for an early metal's d and 0.7 for a metal's p."}, "notes": ["Our DFT code projects the states on free atoms' orbitals, made orthogonal by Löwdin's method, and our own script averages over energy, so counts and shares are approximate.", "A shell's centre is the mean energy of the middle 80% of its filled states, over all its element's atoms, and its marks are the means around their 10% and 90% points. Its count includes its share of the bonds, so a formally empty shell has one too.", "Energies are from the Fermi level, and states are counted down to −12 eV, or −17 for Ga 4s, Ga 4p, Ge 4s and Ge 4p. A shell may have gaps between its marks, so its centre is a mean and needn't be a level. Weight in a distant band can pull a mark far out, and the centre too.", "Densities of states are of both spins, and are converged to about 5%, except beside narrow peaks and in dips. Those at the Fermi level are averaged over about 0.1 eV, so beside a steep edge they take in its tail.", "The rest of the states lies in shells that aren't named, such as most elements' outer s, or in no orbital, as between the atoms. Most metals' empty p shells aren't projected on, so their neighbours' counts and shares take in part of that weight."], "caution": "The crystal's structure or ground state is in some doubt; see the notes after the results.", "structure": {"cell": {"a": 3.986, "c": 19.444}, "sites": [["Ni", "6c", 0, 0, 0.2466], ["Ga", "6c", 0, 0, 0.3731], ["Ge", "6c", 0, 0, 0.1217]], "relaxed_in": "r²SCAN", "starting_structure": "a calculated one from the Alexandria database"}, "values": {"filled_shells": {"Ni 3d": {"electrons_per_atom": 8.9, "centre_eV": -2.47, "lower_mark_eV": -4.0, "upper_mark_eV": -1.3}, "Ga 4s": {"electrons_per_atom": 1.1, "centre_eV": -6.91, "lower_mark_eV": -10.5, "upper_mark_eV": -2.6}, "Ga 4p": {"electrons_per_atom": 2.1, "centre_eV": -4.25, "lower_mark_eV": -9.9, "upper_mark_eV": -0.8}, "Ge 4s": {"electrons_per_atom": 1.4, "centre_eV": -8.94, "lower_mark_eV": -11.8, "upper_mark_eV": -3.6}, "Ge 4p": {"electrons_per_atom": 2.7, "centre_eV": -4.03, "lower_mark_eV": -8.5, "upper_mark_eV": -0.8}}, "states_at_the_fermi_level_per_eV_per_atom": 0.32, "mean_states_per_eV_per_atom_in_ranges_from_the_fermi_level": {"−1.5 to 0 eV": 0.51, "−0.3 to 0 eV": 0.35, "0 to 0.3 eV": 0.3, "0 to 1.5 eV": 0.3}, "shares_at_the_fermi_level_percent": {"Ge 4p": 31, "Ni 3d": 27, "Ga 4p": 24, "Ga 4s": 6, "Ge 4s": 6, "the rest": 6}, "states_at_the_fermi_level_per_eV_per_atom_of_its_element": {"Ni 3d": 0.26, "Ga 4s": 0.058, "Ga 4p": 0.23, "Ge 4s": 0.054, "Ge 4p": 0.29}}, "ground_state": {"method": "r²SCAN", "program": "our DFT code", "energy_above_hull_meV_per_atom": 40, "magnetic_order": "none"}, "notes_on_the_results": {"notes": ["Within 1.5 eV of the Fermi level the density of states, per eV and atom and averaged over about 0.1 eV, is highest (0.75) at −1.35 eV. Within 1.5 eV of the Fermi level it is lowest (0.28) at +0.85 eV.", "The remaining notes are on the crystal's structure and ground state.", "Another structure of this formula, one from OQMD in space group F-43m, lies 10 meV per atom below the crystal."]}, "run_times": {"this_property": ["Our DFT code, r²SCAN single point with density of states (6 atoms, 11×11×11 k-mesh, 19×19×19 k-mesh for the density of states): 16 s on 16 vCPUs (AMD EPYC)."]}}